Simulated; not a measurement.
{"material": "amorphous In₅₀Sn₂₉Al₂₁ oxide", "nominal_atomic_percent": {"Al": 7.94, "In": 18.9, "O": 62.19, "Sn": 10.96}, "how_its_cells_were_made": "The learned potential PET-MAD-S 1.6 cooled 6 melts of about 100 atoms (starting temperature 3400 to 4200 K) at 75 to 250 K/ps, with its pressure corrected to DFT's, to 45% of their starting temperature, and then to 300 K in a few ps. VASP, in r²SCAN+rVV10 without spin, then relaxed each glass's atoms and volume at 0 K. Springs kept the hot anions from pairing. So fast a quench leaves more disorder than a real glass has, and the composition may really crystallise or unmix.", "cell": "Number 1 of 6. One cell's values scatter about the glass's.", "atoms_in_the_cell": {"Al": 8, "In": 18, "O": 61, "Sn": 11}, "structure": {"method": "A learned potential's quench, last relaxed in r²SCAN+rVV10 by our DFT code.", "cubic_cell_side_angstrom": 10.627, "positions_angstrom": {"Al": [[7.13, 7.75, 5.18], [2.5, 9.28, 7.54], [8.55, 9.41, 7.29], [9.26, 10.08, 4.4], [10.37, 2.21, 3.69], [7.19, 1.84, 9.78], [1.88, 10.57, 4.8], [0.03, 0.01, 1.93]], "In": [[2.97, 2.68, 9.73], [2.34, 5.73, 7.32], [7.62, 5.7, 10.42], [5.28, 0.25, 8.19], [5.09, 2.25, 4.88], [10.26, 3.37, 9.72], [7.38, 8.97, 10.39], [0.24, 7.56, 9.54], [2.71, 1.94, 2.7], [3.89, 6.3, 10.13], [5.36, 4.06, 7.85], [8.95, 2.24, 6.42], [1.91, 2.23, 6.64], [3.67, 5.38, 4.16], [5.24, 0.32, 1.38], [0.2, 4.86, 4.73], [2.59, 9.95, 10.58], [2.78, 8.17, 2.51]], "O": [[5.26, 4.51, 5.55], [9.45, 9.27, 10.09], [5.48, 8.15, 5.84], [2.24, 4.76, 5.52], [0.13, 5.96, 6.67], [5.42, 0.73, 3.42], [4.15, 3.54, 3.27], [4.41, 6.1, 7.93], [8.15, 7.38, 1.36], [3.27, 10.43, 1.86], [2.95, 1.57, 4.79], [3.99, 2.19, 1.03], [3.15, 7.99, 0.44], [4.16, 9.01, 8.16], [1.4, 3.71, 0.08], [3.1, 9.36, 4.31], [4.47, 7.1, 3.27], [6.67, 3.57, 2.91], [5.17, 0.46, 6.11], [2.04, 0.05, 6.59], [7.18, 4.77, 8.54], [9.9, 8.32, 7.56], [1.34, 9.38, 8.94], [3.23, 3.41, 7.72], [7.04, 2.68, 5.64], [9.28, 3.74, 3.51], [0.98, 0.78, 3.35], [0.21, 6.48, 0.96], [0.8, 0.48, 0.38], [1.88, 6.24, 9.23], [0.88, 8.95, 1.94], [9.6, 3.66, 7.84], [5.85, 8.92, 1.21], [1.15, 3.46, 2.9], [9.29, 0.37, 7.51], [9.26, 9.64, 2.7], [8.35, 9.09, 5.55], [7.43, 6.92, 6.78], [2.09, 7.83, 6.6], [6.74, 2.76, 0.59], [6.23, 2.12, 8.35], [6.99, 9.36, 8.11], [6.63, 8.84, 3.76], [9.15, 1.14, 4.61], [3.41, 5.24, 1.33], [9.65, 1.59, 2.06], [7.13, 6.37, 4.01], [4.6, 4.2, 9.94], [8.78, 4.75, 5.68], [0.97, 1.89, 8.63], [10.01, 6.96, 4.19], [6.22, 7.27, 9.67], [0.27, 2.75, 5.43], [9.05, 4.32, 0.57], [1.8, 6.23, 3.24], [0.31, 9.56, 4.91], [9.28, 6.27, 9.26], [6.08, 5.65, 1.24], [3.59, 0.72, 9.36], [6.46, 0.28, 10.27], [8.95, 1.67, 9.89]], "Sn": [[5.04, 9.75, 4.63], [8.79, 5.51, 7.5], [8.32, 3.04, 1.87], [10.41, 0.3, 9.25], [0.21, 7.83, 5.89], [6.28, 7.35, 2.38], [1.45, 5.02, 1.6], [7.17, 4.44, 4.64], [9.95, 7.72, 2.3], [5.06, 3.9, 1.38], [5.71, 7.66, 7.77]]}}, "density": {"method": "The volume that VASP's r²SCAN+rVV10 gave after the learned potential's quench.", "known_error": "It was 4% from the measured density (root mean square) in 45 oxide glasses and dense films.", "g_per_cm3": 6.31}, "thermal_conductivity": {"method": "Calculated by the harmonic theory of Allen and Feldman, in r²SCAN+rVV10 without spin, by our plane-wave PAW DFT code. That relaxed the cell's atoms again at its volume, to 0.003 eV/Å, and found its force constants by perturbation theory, at 500 eV and Γ. They were interpolated to 4×4×4 wavevectors, with the long-ranged forces of the Born charges. A mode's diffusivity sums its couplings to the others by the heat flux, and we gave that sum's delta function a Gaussian's standard deviation of 1.2 meV, which is four spacings of the lower half of the modes. The modes have Bose–Einstein statistics, and the structure is frozen at every temperature. Anharmonicity, the long free paths of sound waves, any electrons' heat and a film's interfaces are left out.", "known_error": "It usually reads low, and it failed its check on films. For about 55 bulk oxide glasses at room temperature, it gave a median 0.8 of the measured value, and 0.65 to 1.1 for eight in ten. About a quarter of those were measured as diffusivities, which we multiplied by our own heat capacities. For 19 oxide and nitride films the median was 0.8 too, but that range was 0.5 to 1.6, and it predicted the changes between one laboratory's films no better than assuming none. In–Zn and In–Ga–Zn oxides read 0.45 to 0.75, and no oxide of Hf or Zr could be checked. Other temperatures are nearly unchecked, and the cold values can be much lower still, as Si₃N₄'s was at 100 K.", "at_300_k_w_per_m_k": 0.837, "along_x_y_and_z_at_300_k_w_per_m_k": [0.792, 0.85, 0.869], "by_temperature_w_per_m_k": {"100 K": 0.437, "150 K": 0.592, "200 K": 0.703, "250 K": 0.781, "300 K": 0.837, "400 K": 0.906, "500 K": 0.944, "600 K": 0.966}}, "dielectric_response": {"method": "Perturbation theory in r²SCAN+rVV10 by our DFT code, on a shifted 2×2×2 mesh, with the ions' part from the harmonic modes at Γ. One soft mode can dominate that part in a cell.", "known_error": "These weren't themselves checked against measurements. In 356 oxide cells both constants were a median 2% above those of a method in VASP, whose static constant erred by about 25% against measured oxides. That one was 1.6 to 1.8 times too high for five of nine films with much La or Zr, and only 0.4 to 0.6 of the four highest measured constants, those of Nb₂O₅, SrTa₂O₆, LaLuO₃ and a bismuth borate.", "electronic_dielectric_constant": 4.16, "static_dielectric_constant": 14.8, "mean_born_charges_e": {"Al": 2.91, "In": 3.35, "O": -2.09, "Sn": 3.99}}, "notes_on_the_results": {"remarks": ["1 of the 6 melts showed Bragg peaks at first, and ended amorphous only when cooled again, faster."]}, "run_times": ["r²SCAN+rVV10 relaxation, perturbation theory with a field and Allen–Feldman sums in our DFT code (98 atoms): 408 s on 16 vCPUs (AMD EPYC)."]}